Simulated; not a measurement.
{"formula": "TiMnP", "space_group": "P-62m", "property": "relaxed structure and formation energy", "method": {"name": "r²SCAN", "program": "dft", "known_error": "On magnetic metals in our tests, it missed measured formation enthalpies by 0.08 eV per atom and volumes by 2% on average. Its competing phases and elements may have used any of our builds. Put on one zero, their energies agreed within 0.13 meV per atom in nine of ten, but about one magnetic run in fifty ended in another state."}, "notes": ["A learned potential took the relaxation's first steps, and DFT finished it. No distortion of lower symmetry was looked for, except any that an order of spins or orbitals brings, so the crystal may be unstable against one.", "The hull is built from a list of measured and predicted phases of these elements, in the same method. Most of those were relaxed by a learned potential and then loosely by DFT, which in a few left the potential's cell as it was.", "In our tests the cohesive energies of 22 transition metals missed by 0.4 eV per atom on average, and a compound carries its elements' errors in proportion.", "The states at the Fermi level are averaged over about 0.1 eV.", "A label such as P1 counts that element's sites, in the structure's order.", "The relaxed crystal is itself among the listed phases, one from the Materials Project.", "r²SCAN can give a metal moments that are too large, or that the real one lacks, and can choose the wrong order."], "caution": "Some of these results are doubtful; see the notes after them.", "values": {"formation_energy_eV_per_atom": -1.026, "energy_above_hull_meV_per_atom": 34, "cohesive_energy_eV_per_atom": 4.79, "band_gap_eV": 0.0, "states_at_fermi_level_per_eV_per_atom": 0.49, "unenhanced_sommerfeld_coefficient_mJ_per_K2_per_mol_of_atoms": 1.15, "density_g_per_cm3": 5.73, "volume_Å3_per_atom": 12.91, "magnetic_order": "ferrimagnetic", "kind_of_order_is_decided_in_this_method": true, "net_moment_μB_per_formula_unit": 0.58, "dimensions_of_bonding": 3, "is_polar": false, "nearest_neighbours_Å": {"Mn–P": 2.32, "Ti–P": 2.55}, "neighbours": {"Ti": "5 P (4 at 2.55 and 1 at 2.57 Å), 6 Mn (2 at 2.73 and 4 at 2.82 Å) and 4 Ti at 3.28 Å", "Mn": "4 P (2 at 2.32 and 2 at 2.39 Å), 2 Mn at 2.71 Å and 6 Ti (2 at 2.73 and 4 at 2.82 Å) [MnP₄ tetrahedron, angles 95 to 116°]", "P1": "6 Mn at 2.32 Å and 3 Ti at 2.57 Å [PMn₆Ti₃ tricapped trigonal prism]", "P2": "3 Mn at 2.39 Å and 6 Ti at 2.55 Å [PMn₃Ti₆ tricapped trigonal prism]"}, "lowest_mixture_of_other_formulas": [{"formula": "Ti3Mn5P4", "space_group": "Pm", "share_of_atoms": 0.75, "formation_energy_eV_per_atom": -0.919, "structure_is_by_analogy": true}, {"formula": "Ti7P4", "space_group": "C2/m", "share_of_atoms": 0.229, "formation_energy_eV_per_atom": -1.225, "structure_is_from": "the Materials Project"}, {"formula": "Mn", "share_of_atoms": 0.021}], "energy_above_that_mixture_meV_per_atom": -56}, "structure": {"cell": {"a": 6.261, "c": 3.424}, "sites": [["Ti", "3f", 0.411, 0, 0], ["Mn", "3g", 0.7501, 0, 0.5], ["P", "1a", 0, 0, 0], ["P", "2d", "1/3", "2/3", 0.5]], "relaxed_in": "r²SCAN", "before_relaxation": {"source": "a calculated one from the Materials Project", "space_group": "P-62m", "cell": {"a": 6.176, "c": 3.381}, "sites": [["Ti", "3f", 0.4107, 0, 0], ["Mn", "3g", 0.7525, 0, 0.5], ["P", "1a", 0, 0, 0], ["P", "2d", "1/3", "2/3", 0.5]]}}, "notes_on_the_results": {"notes": ["Through its 5 P, Ti shares edges with 6 Ti and 6 Mn, and corners with 10 Ti (Ti–P–Ti 120 to 136°) and 6 Mn. Through its 4 P, Mn shares edges with 6 Ti and 2 Mn, and corners with 6 Ti and 10 Mn (Mn–P–Mn 95 to 141°).", "The formation energy is relative to ω-Ti (lower in r²SCAN than its usual form), antiferromagnetic δ-Mn (lower in r²SCAN than its usual form) and black P (measured enthalpies usually start from red P or else from white P, which lies higher).", "The crystal lies 34 meV per atom above another structure of this formula, one built by analogy with a form of TiVP, in space group Pnma. That structure has a formation energy of −1.059 eV per atom and 12.9 Å³ per atom, and is listed with 12 atoms in its primitive cell. On its own mesh of k-points, that structure's gap is zero in r²SCAN (a full calculation may find another magnetic order, and a gap that differs by about 1 eV).", "A non-collinear magnetic order, of which none was calculated, is likely to be lower.", "In its magnetic order, a distortion shifts atoms by up to 0.01 Å, which is averaged out in the structure that is given."]}, "run_times": {"relaxation_and_ground_state": ["The learned potential PET-OMat, first guess at the structure, which DFT may not use (9 atoms): 8 s on 4 vCPUs (AMD EPYC).", "r²SCAN single point, 14 runs: from 8 s (9 atoms, 539 k-points, light settings) to 4.7 min (18 atoms, 288 k-points, spin-polarised, light settings) on 4 vCPUs, summing to 12 min.", "r²SCAN single point (18 atoms, 264 k-points, spin-polarised, light settings): 4 s on one H100 GPU.", "r²SCAN single point, 3 runs (spin-polarised): from 20 s (9 atoms, 896 k-points) to 33 s (18 atoms, 448 k-points) on 16 vCPUs, summing to 82 s.", "r²SCAN relaxation, 3 runs (spin-polarised): from 72 s (9 atoms, 396 k-points, 7 steps) to 2.9 min (18 atoms, 162 k-points, 6 steps) on 4 vCPUs, summing to 6.2 min.", "r²SCAN single point (9 atoms, 539 k-points, spin-polarised, light settings): 83 s on 4 vCPUs (Intel Xeon Platinum 8488C).", "r²SCAN single point with band energies (9 atoms, 896 k-points, bands at 296 k-points, spin-polarised): 32 s on 16 vCPUs (Intel Xeon).", "Together these used 1.8 vCPU-hours and 4 s of an H100."]}}